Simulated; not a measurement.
{"series": "Loss of SiH3 from MH3(SiH3) as a radical, in the gas", "what_changes": "the central atom, M", "about": "These values are gathered from the members' own records, and the series may have further members that aren't given here. A pair of members is compared in the methods that have both. The methods disagree on it if two put it in opposite orders, each by more than any stated margin, and it's otherwise too close to tell if one is within that margin. Signs are counted likewise. A percentage is null where the mean size is within the margin. Agreement between methods doesn't show that they're right.", "quantities": [{"quantity": "the reaction's enthalpy at 298 K, in kJ/mol", "methods_and_checks": ["Single points, in Gaussian bases, on PBE0-D3(BJ) structures, with shared vibrational and spin–orbit terms. CCSD(T) is in a triple-zeta basis, with MP2's correction to quadruple zeta. A member may never have been made. The check that follows covers only the members that are marked as within it. On 36 measured main-group bond enthalpies (nearly all to H, halogens or alkyls, and none of them to Ga or In), ωB97M-V is off by a mean of 10 kJ/mol (3.1%), and passes the marks that were set beforehand."], "members": [{"member": "SiH3(SiH3)", "note": "It's within the check.", "ωB97M-V": 323.8, "PBE0-D3(BJ)": 311.1, "r²SCAN-D4": 297.2, "ωB97M(2)": 321.1, "CCSD(T)": 317.1}, {"member": "GeH3(SiH3)", "note": "It's within the check.", "ωB97M-V": 303.9, "PBE0-D3(BJ)": 298.4, "r²SCAN-D4": 287.0, "ωB97M(2)": 308.2, "CCSD(T)": 305.6}, {"member": "SnH3(SiH3)", "note": "It's within the check.", "ωB97M-V": 279.2, "PBE0-D3(BJ)": 272.7, "r²SCAN-D4": 259.2, "ωB97M(2)": 281.5, "CCSD(T)": 277.7}], "agreement": {"margin": 4.0, "all methods": {"on_each_member's_sign": {"agree": 3, "disagree": 0}, "on_each_pair's_order": {"agree": 3, "disagree": 0}}, "PBE0-D3(BJ) against ωB97M-V": {"on_each_member's_sign": {"agree": 3, "disagree": 0}, "on_each_pair's_order": {"agree": 3, "disagree": 0}, "mean_difference": -8.23, "mean_absolute_difference_as_percent_of_the_mean_size": 2.7, "mean_absolute_difference_in_changes_between_members_as_percent_of_their_mean_size": 16.1}, "r²SCAN-D4 against ωB97M-V": {"on_each_member's_sign": {"agree": 3, "disagree": 0}, "on_each_pair's_order": {"agree": 3, "disagree": 0}, "mean_difference": -21.2, "mean_absolute_difference_as_percent_of_the_mean_size": 7.0, "mean_absolute_difference_in_changes_between_members_as_percent_of_their_mean_size": 21.7}, "ωB97M(2) against ωB97M-V": {"on_each_member's_sign": {"agree": 3, "disagree": 0}, "on_each_pair's_order": {"agree": 3, "disagree": 0}, "mean_difference": 1.3, "mean_absolute_difference_as_percent_of_the_mean_size": 1.0, "mean_absolute_difference_in_changes_between_members_as_percent_of_their_mean_size": 15.7}, "CCSD(T) against ωB97M-V": {"on_each_member's_sign": {"agree": 3, "disagree": 0}, "on_each_pair's_order": {"agree": 3, "disagree": 0}, "mean_difference": -2.17, "mean_absolute_difference_as_percent_of_the_mean_size": 1.1, "mean_absolute_difference_in_changes_between_members_as_percent_of_their_mean_size": 18.8}}}, {"quantity": "the length of the bond that breaks, in Å", "methods_and_checks": ["Relaxed in PBE0-D3(BJ), in the DFT code. On 33 measured gas-phase bond lengths, PBE0-D3(BJ) is off by a mean of 0.009 Å (0.5%), and passes the marks that were set beforehand."], "members": [{"member": "SiH3(SiH3)", "PBE0-D3(BJ)": 2.338}, {"member": "GeH3(SiH3)", "PBE0-D3(BJ)": 2.37}, {"member": "SnH3(SiH3)", "PBE0-D3(BJ)": 2.561}]}]}